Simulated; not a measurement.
{"formula": "EuTe", "space_group": "Fm-3m", "property": "the electronic and static permittivities, Born charges and optical vibrations at Γ", "method": {"name": "the dielectric response, starting from the crystal as relaxed in r²SCANh", "program": "our DFT code", "run_in": "PBEsol+U", "as_run": ["A magnet's response isn't set up here in r²SCANh, and r²SCAN gave no gap of 0.3 eV or more, so the crystal was relaxed again in PBEsol+U, with a U of 8.8 eV on Eu. Its cell is then 3.9% smaller, and its gap on the k-mesh is 1.01 eV."], "in_general": "Perturbation theory gives the electronic permittivity and, except in most magnets, the Born charges. Where it can't take the ground state's functional, another stands in. Harmonic vibrations give the ions' part. Against measurements, r²SCAN's electronic permittivity was typically 5% off (HSE06's 2%), at worst 31% high or 66% low, and the top frequency 3%. Across 120 crystals, r²SCAN's static permittivity was typically 4% off below 20, and 21% above. Our DFT code gives the electrons' response and force constants. A repeat uses VASP. Our own scripts take slopes where runs give only forces or Berry phases, impose symmetry and sum rules, find the modes, and apply Gonze and Lee's formulas.", "caveats": ["In our tests on other crystals, without a U, PBEsol's electronic permittivity was typically 10% above measurement, and more at narrow gaps."]}, "caution": "Some of these results are doubtful; see the notes after them.", "values": {"electronic_permittivity": 7.51, "static_permittivity": 13.4, "refractive_index": 2.741, "birefringence": 0, "lowest_optical_vibration_at_Γ_in_cm⁻¹": 105, "highest_vibration_at_Γ_without_the_longitudinal_shift_in_cm⁻¹": 105, "highest_vibration_at_Γ_with_the_longitudinal_shift_in_cm⁻¹": 141}, "structure": {"cell": {"a": 6.611}, "sites": [["Eu", "4a", 0, 0, 0], ["Te", "4b", 0.5, 0.5, 0.5]], "relaxed_in": "r²SCANh", "starting_structure": "a measured one from the Crystallography Open Database"}, "notes_on_the_results": {"notes": ["A magnet's response isn't set up here in r²SCANh, and r²SCAN gave no gap of 0.3 eV or more, so the crystal was relaxed again in PBEsol+U, with a U of 8.8 eV on Eu. Its cell is then 3.9% smaller, and its gap on the k-mesh is 1.01 eV. In our tests on other crystals, without a U, PBEsol's electronic permittivity was typically 10% above measurement, and more at narrow gaps.", "Our DFT code calculated the response to a field and the vibrations at Γ by perturbation theory in PBEsol+U, for the relaxed crystal, in its magnetic order and averaged over that order's domains. The k-mesh may be coarse for the vibrations. It wasn't refined further, since a small error in their forces would change the static permittivity by under 4%.", "Electronic permittivity ε∞, with the ions held: 7.51. Well below the gap and above the vibrations, the mean gives a refractive index of 2.741.", "Born charges in e, as means over directions: Eu +2.53, Te −2.53.", "Static permittivity, with the ions free and the cell held: 13.4. The ions' part comes from the vibration at 105 cm⁻¹, whose kinetic energy is 54% Te and 46% Eu.", "Optical vibrations at Γ, without the longitudinal shift, in cm⁻¹: 105* (×3). Those marked * are infrared-active. With the field that a long polar wave brings, the highest frequency in any direction is 141 cm⁻¹."], "on_the_method": {"caveats": ["Our DFT code calculated the response to a field and the vibrations at Γ by perturbation theory in PBEsol+U, for the relaxed crystal, in its magnetic order and averaged over that order's domains. The k-mesh may be coarse for the vibrations. It wasn't refined further, since a small error in their forces would change the static permittivity by under 4%."]}}, "run_times": {"this_calculation": ["Our DFT code, r²SCAN single point (4 atoms, 64 k-points, spin-polarised): 10 s on 4 vCPUs (Intel Xeon).", "Our DFT code, r²SCAN relaxation (4 atoms, 256 k-points, spin-polarised, 6 steps): 75 s on 4 vCPUs (Intel Xeon).", "Our DFT code, r²SCAN relaxation (4 atoms, 1,372 k-points, spin-polarised, 3 steps): 35 s on 16 vCPUs (AMD EPYC).", "Our DFT code, PBEsol+U single point, 2 runs (4 atoms, spin-polarised): 3 s (64 k-points) and 6 s (256 k-points) on 4 vCPUs (Intel Xeon).", "Our DFT code, PBEsol+U relaxation (4 atoms, 64 k-points, spin-polarised, 7 steps): 15 s on 4 vCPUs (Intel Xeon).", "Our DFT code, PBEsol+U single point with band energies, 2 runs (4 atoms, 256 k-points, spin-polarised): 6 s (bands at 9 k-points) and 11 s (bands at 48 k-points) on 4 vCPUs (Intel Xeon).", "Our DFT code, PBEsol+U DFPT Γ-point phonons, permittivity and Born charges with their ground state (4 atoms, 108 k-points, 144-point k-mesh for the field's response in a reduced basis, spin-polarised): 3.0 min on 4 vCPUs (Intel Xeon).", "Together these used 30 vCPU-minutes."]}}